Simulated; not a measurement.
{"formula": "Cd3SiO5", "space_group": "P4/nmm", "property": "point defect", "of": {"defect": "Li on Cd's site", "site": ["Cd", "4d", 0, 0, 0]}, "method": {"name": "HSE06 supercell at one k-point, with the atoms held where r²SCAN left them after a search in PBEsol, and corrected for its size", "program": "VASP 6.6.1, with our DFT code for the band gap and the permittivities, and pydefect 0.10.1 for the correction", "known_error": "Only two deep acceptors' levels were checked, which were 0.06 and 0.13 eV deeper than measured; it binds localised holes less deeply than our study in r²SCAN, by up to 2 eV in the widest gaps."}, "notes": ["This Li has no valence electron left to give once the defect's charge is −1, so at +1 the further holes are on the host's atoms. Only the nearest neighbours are listed, so longer bonds may be left out.", "The remaining notes are on the crystal's structure and ground state.", "The gap of an oxide of Zn, Cd, In or tetravalent Sn in r²SCAN is often half the real one."], "caution": "Some of these results are doubtful; see the notes after them.", "values": {"host_band_gap_eV": 2.52, "stable_charges": [1, 0, -1], "further_charges_may_be_stable": true, "transition_levels": [{"charges": "+1/0", "above_valence_band_eV": 0.02, "below_conduction_band_eV": 2.49}, {"charges": "0/-1", "above_valence_band_eV": 0.8, "below_conduction_band_eV": 1.72}]}, "structure": {"origin_choice": 2, "cell": {"a": 6.827, "c": 4.997}, "sites": [["Cd", "2c", 0.25, 0.25, 0.4647], ["Cd", "4d", 0, 0, 0], ["Si", "2b", 0.75, 0.25, 0.5], ["O", "2c", 0.25, 0.25, 0.8938], ["O", "8i", 0.25, 0.5607, 0.3008]], "relaxed_in": "r²SCAN", "starting_structure": "a calculated one from the Materials Project"}, "ground_state": {"method": "r²SCAN", "program": "our DFT code", "energy_above_hull_meV_per_atom": 1, "magnetic_order": "none"}, "notes_on_the_results": {"notes": ["Charges from +3 to −1 were calculated, in a supercell of 72 atoms whose images lie 10.0 Å apart. There, at one mean-value k-point, away from Γ, VASP relaxed 18 defect structures with PBEsol, and then, with r²SCAN, the best at each charge that the defect held. A relaxation stops, often at its first step in the second functional, once it is predicted to gain under 4 meV more in the first or 8 meV in the second, and that gain is counted. One that runs out of steps may have up to 50 meV left. The size correction (after Kumagai and Oba) uses a static permittivity of 9.4 to 19.2 by axis. Of two sites it is on the one that is lowest at a charge of −1, by 0.04 eV in PBEsol. Its other charges were started only there, and on another site its levels may differ.", "VASP then ran HSE06 on three of the defect's structures and on the perfect cell, with the atoms held. Those are the states that were stable in r²SCAN or might become so, and the hybrid hasn't tested any other charge. The valence-band top is the perfect cell's highest level, moved by r²SCAN's step from its k-point to the true top, and the gap of 2.5 eV is HSE06's by our DFT code.", "As the Fermi level rises through the gap, the defect's charge goes from +1 to 0, then −1. (+1/0) lies 0.02 eV above the valence-band top and 2.49 eV below the conduction-band bottom. (0/−1) lies 0.80 eV above the valence-band top and 1.72 eV below the conduction-band bottom.", "Counting from the valence-band top, the study from r²SCAN's energies, in the same gap, has (0/−1) at 0.97 eV. That study's energy at a charge of 0 isn't plain r²SCAN's, whose self-interaction tends to spread a carrier. The trapped hole's energy is taken from its orbital, as calculated in the same structure without that carrier.", "At a charge of −1, it has 5 O at 2.18 to 2.38 Å, where Cd had 6 O at 2.31 to 2.47 Å (of which 1 O is now 2.97 Å away). At a charge of 0, with one unpaired electron and 91% of the atoms' spin on one O, it has 5 O at 2.11 to 2.46 Å, where Cd had 6 O at 2.31 to 2.47 Å (of which 1 O is now 3.41 Å away), and lies 0.5 Å off the site. At a charge of +1, it has 5 O at 2.00 to 2.25 Å, where Cd had 6 O at 2.31 to 2.47 Å (of which 1 O is now 2.87 Å away), and lies 0.5 Å off the site, and one O atom has moved 1.8 Å off its site, and two O have formed a bond of 1.52 Å.", "At a charge of +1, HSE06 leaves a force of 1.2 eV/Å, net of any in the perfect cell, on an atom, so that state might gain up to some tenths of an eV by relaxing. With self-interaction taken out, the study in r²SCAN traps a hole 0.97 eV from the valence-band top, at a charge of 0. Methods can differ by half an eV or more on such a carrier, even on one structure.", "No starting structure put a second hole into the first one's distortion, so a state with two may lie lower than any here, which would deepen its level or add one.", "The level (+1/0) lies so near the valence-band top that the charge +1 may not be stable. In the study in r²SCAN, the last hole at a charge of +1 is bound hardly more deeply, if at all, than one that traps itself in the perfect crystal, which gains 0.40 eV with its self-interaction avoided. So it may belong or pass to the host, and that charge may not be stable. HSE06 often makes so wide a gap too narrow, by a few tenths of an eV or, in the widest, by over 2 eV, so levels may lie further from one edge or both than is given, and one just inside the true gap may be missed."]}, "run_times": {"this_property": ["Our DFT code, r²SCAN single point (18 atoms, 48 k-points): 8 s on 4 vCPUs (Intel Xeon 6975P-C).", "Our DFT code, HSE06 single point with band energies (18 atoms, 54 k-points, bands at 1 k-point): 34 s on 16 vCPUs (AMD EPYC).", "Our DFT code, r²SCAN single point with band energies (18 atoms, 108 k-points, bands at 4 k-points): 18 s on 4 vCPUs (AMD EPYC).", "Our DFT code, r²SCAN DFPT Γ-point phonons, permittivity and Born charges with their ground state (18 atoms, 72 k-points, further k-points of its own for the field's response): 83 s on 16 vCPUs (AMD EPYC).", "pydefect, finite-size charge corrections, 33 runs: 2 to 3 s each on 4 vCPUs, summing to 77 s.", "Its runs, timed or not, include those on the perfect crystal, and the semilocal search for the defect's structures."]}}